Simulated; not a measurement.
{"formula": "ErMn2O5", "space_group": "Pbam", "property": "surface energy and band edges", "of": {"face": "(1 0 0)", "terminations": ["O, with O at 0.11 Å and Er at 0.21 Å beneath it as cut", "O, with O at 0.08 Å and Er at 0.20 Å beneath it as cut"]}, "method": {"name": "r²SCAN+U (U = 1.7 eV on Mn) on a slab, with HSE06 for the band edges that are marked so", "program": "our DFT code", "known_error": "Magnets with a gap are untested, and on ten faces of other crystals ionisation energies were on average 0.8 eV too low in r²SCAN and 0.4 eV off in HSE06, and up to 1.7 and 1.1 too low. No slab in those tests had a U."}, "notes": ["The slab was started in the crystal's magnetic order, and no other was tried at the face.", "The moments are sizes, for each element's outermost atoms, however deep those lie. Each is within a sphere whose radius is about 0.4 of its atom's shortest bond, so a change in that bond at the face changes the value by that alone.", "The cut breaks 12.5 Er–O (2.31 to 2.40 Å) and 4.2 Mn–O (2.01 Å) bonds per nm², for the two new faces together.", "The slab's two sides differ, so its energy and stress are their means, and any pair of numbers is in the order of the terminations.", "In the slab's middle, the orbitals that have a U started from the crystal's own filling. Near its faces they went on from a thinner slab's, which had started from that too. The free atoms were slightly shaken. The outer ions' other fillings weren't searched, and one may lie lower.", "The band edges leave out the 4f levels of Er, which may really lie in the gap and set the ionisation energy or the affinity.", "The slab is bare and stoichiometric. A learned potential (PET-OMat) chose its cut and starting positions, from which r²SCAN+U relaxed it, with its middle held. A reconstruction may have been missed.", "The remaining notes are on the crystal's structure and ground state.", "Er is calculated as trivalent, with its 4f electrons held in the core, so their moment and levels are left out. Its PAW file is pslibrary's, regenerated with an added f projector that was set by agreement with VASP.", "In our tests on oxides, the gap in r²SCAN with a U missed measured ones by 0.5 eV on average, and was about as often too wide as too narrow.", "r²SCAN+U can choose the wrong magnetic order, or give one to a crystal that really has none."], "caution": "Some of these results are doubtful; see the notes after them.", "values": {"mean_surface_energy_J_per_m2": 1.22, "ionisation_energy_eV": [5.91, 5.77], "electron_affinity_eV": [4.17, 4.03], "ionisation_energy_hse06_eV": [6.62, 6.55], "electron_affinity_hse06_eV": [3.56, 3.48], "mean_tensile_surface_stress_averaged_over_directions_N_per_m": -1.4, "outer_atoms_move_out_from_slab_middle_A": [{"O": -0.08}, {"O": -0.08}], "moment_within_spheres_of_topmost_atoms_μB": [{"Mn": 3.17}, {"Mn": 3.17}], "their_moment_within_spheres_in_the_crystal_μB": [{"Mn": 3.26}, {"Mn": 3.27}]}, "structure": {"cell": {"a": 7.182, "b": 8.44, "c": 5.674}, "sites": [["Er", "4g", 0.1361, 0.3291, 0], ["Mn", "4e", 0, 0, 0.2538], ["Mn", "4h", 0.0862, 0.6514, 0.5], ["O", "4f", 0, 0.5, 0.2692], ["O", "4g", 0.1642, 0.0573, 0], ["O", "4h", 0.1509, 0.0693, 0.5], ["O", "8i", 0.1078, 0.7939, 0.2405]], "relaxed_in": "r²SCAN+U (U = 1.7 eV on Mn)", "starting_structure": "a measured one from the Crystallography Open Database", "slab": {"atoms": 192, "thickness_A": 21.5, "surface_cell": {"a": 5.67, "b": 16.88, "gamma": 90.0}}}, "ground_state": {"method": "r²SCAN+U", "program": "our DFT code", "energy_above_hull_meV_per_atom": 0, "magnetic_order_without_4f_moments": "antiferromagnetic"}, "notes_on_the_results": {"notes": ["In HSE06 the crystal and the slab may have their open shells in different states, so its band edges are less sure."]}, "run_times": {"this_property": ["The learned potential PET-OMat, first guess at the structure, which DFT may not use (64 atoms): 11 s on 4 vCPUs (AMD EPYC).", "The learned potential PET-OMat, screening and relaxations of candidate slabs, 5 runs: from 9 s (at most 96 atoms) to 14 min (at most 200 atoms, 8 faces) on 16 vCPUs, summing to 22 min.", "Our DFT code, r²SCAN+U relaxation in a fixed cell, 13 runs (spin-polarised): from 86 s (64 atoms, 20 k-points, 6 steps) to 21 min (128 atoms, 14 k-points, cell with vacuum, 3 steps) on 16 vCPUs, summing to 97 min.", "Our DFT code, r²SCAN+U relaxation in a fixed cell, 2 runs (spin-polarised, 7 steps): 13 min (192 atoms, 14 k-points, cell with vacuum) and 19 min (64 atoms, 360 k-points) on 32 vCPUs.", "Our DFT code, r²SCAN+U single point, 22 runs (spin-polarised): from 40 s (64 atoms, 24 k-points) to 12 min (192 atoms, 8 k-points, cell with vacuum) on 16 vCPUs, summing to 1.7 h.", "Our DFT code, r²SCAN+U single point, 7 runs (spin-polarised, cell with vacuum): from 13 min (128 atoms, 30 k-points) to 52 min (192 atoms, 30 k-points) on 32 vCPUs, summing to 3.7 h.", "Our DFT code, r²SCAN+U single point with band energies, 4 runs (spin-polarised): from 38 s (64 atoms, 12 k-points, bands at 1 k-point) to 40 min (192 atoms, 8 k-points, bands at 22 k-points, cell with vacuum) on 16 vCPUs, summing to 65 min.", "Our DFT code, r²SCAN+U single point with band energies (192 atoms, 30 k-points, bands at 14 k-points, spin-polarised, cell with vacuum): 45 min on 32 vCPUs (Intel Xeon).", "Our DFT code, HSE06 single point with band energies (64 atoms, 8 k-points, bands at 3 k-points, spin-polarised): 13 min on 32 vCPUs (AMD EPYC).", "Our DFT code, HSE06 single point, 3 runs (128 atoms, spin-polarised, cell with vacuum): from 3.2 h (3 k-points) to 6.3 h (4 k-points) on 32 vCPUs, summing to 13 h.", "Our DFT code, HSE06 single point, unfinished (64 atoms, 9 k-points, spin-polarised, cell with vacuum): 20 h on 16 vCPUs (Intel Xeon).", "Together these used 980 vCPU-hours.", "These runs were for 6 cuts of its faces together."]}}